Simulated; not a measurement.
{"formula": "MgMn2F6", "space_group": "R-3", "property": "lattice thermal conductivity", "of": {"temperature_K": 600}, "method": {"name": "the phonons' Boltzmann equation with three-phonon, four-phonon and isotope scattering but none by spins, and wave-like tunnelling between branches, on forces from r²SCAN+U", "program": "The DFT code, phono3py 4.13 and FourPhonon 1.3, with our own scripts for the force constants", "known_error": "In our tests near 300 K, some in PBEsol, crystals that were too anharmonic for this method or had imaginary modes came out at 0.3 to 4 times the measured value."}, "notes": ["The crystal is taken as perfectly ordered, and any mixing of its elements on one kind of site, as in a solid solution, would usually lower the conductivity, and greatly if their masses differ widely.", "The forces are those of the ferromagnetic state that was calculated, at 0 K. Heat that the spins carry is left out, and so is their scattering of phonons. That scattering would lower the lattice's part, above all where the spins are disordered. In our test at 300 K, MnF₂, MnO and MnTe, and NiO and Fe₂O₃ with a U, came out at 0.7 to 1.4 times their measured conductivities, but Cr₂O₃ at 3.4 times.", "Wavevectors q are in the reciprocal axes of the conventional cell.", "The remaining notes are on the crystal's structure and ground state.", "In our tests on five chlorides and bromides, the gap in r²SCAN with a U was up to 1.5 eV too narrow. We have tested no fluoride, whose gap may be several eV too narrow.", "r²SCAN+U can choose the wrong magnetic order, or give one to a crystal that really has none."], "caution": "Some of these results are doubtful; see the notes after them.", "structure": {"cell": {"a": 5.583, "c": 15.04}, "sites": [["Mg", "3a", 0, 0, 0], ["Mn", "6c", 0, 0, 0.1958], ["F", "18f", 0.0416, 0.4226, 0.5813]], "relaxed_in": "r²SCAN+U (U = 1.7 eV on Mn)", "starting_structure": "a calculated one from the Alexandria database"}, "values": {"conductivity_W_per_m_K": null}, "ground_state": {"method": "r²SCAN+U", "program": "dft", "energy_above_hull_meV_per_atom": 99, "magnetic_order": "ferromagnetic", "kind_of_order_is_decided_in_this_method": false}, "notes_on_the_results": {"notes": ["The conductivity isn't settled, since in displacements as large as thermal motion's at 600 K the cubic forces are 33.3% of the harmonic ones, and we trust force constants of the lattice at rest only up to 30%. The fitted force constants give no imaginary phonon.", "Its phonons' widths are on average 13.3% of their frequencies, where we trust this perturbation theory only up to 8%. The solution itself came to 1.64 W/(m K), as a mean over directions. That and the figures below may be far off, and count as no values. In our tests, crystals that were too anharmonic mostly came out at 0.4 to 0.9 times their measured conductivities, but CuI at 4 times. The force constants were fitted to the forces in 158 randomly displaced supercells, with Born charges found by perturbation theory with PBEsol+U, on the crystal as relaxed in that, with a U of 3.9 eV on Mn.", "By direction, the solution came to 1.38 W/(m K) in the plane of a and b, and 2.15 along c.", "The heat capacity is 2.64 MJ/(m³ K). In displacements as large as classical thermal motion's, the cubic forces are 33% of the harmonic ones. The strongest bonds set that figure, which says little of a loosely held atom. Over all the modes, most of which carry little heat, the phonons' widths are on average 13.3% of their frequencies. Four-phonon collisions make 26% of the scattering of those that carry the heat.", "Half of the heat is carried by phonons below 45 cm⁻¹, and nine tenths below 166, in a spectrum that reaches 576. Half is carried by free paths of over 5.6 nm, in modes that hold 1.4% of the heat capacity. Half is carried by phonons that are faster than 2.4 km/s, and half by those that live longer than 2.2 ps. These medians follow whichever modes still carry the heat, so more scattering can raise them.", "By frequency, in steps of 50 cm⁻¹ from zero, the shares of the heat are 54, 30, 5, 3, 2, 1 and 1%, with 4% above 350. By branch, counted from the lowest at each wavevector, the first 6 carry 37, 27, 20, 1, 1 and 2%, and the other 21 together 10%.", "These are the 8 modes with the largest shares of the heat on this mesh of 1,089 wavevectors, each with its number of equivalent wavevectors, its frequency, speed and lifetime, and their joint share: branch 1 at q = (1/11, 0, 0), ×6, 10 cm⁻¹, 2.1 km/s, 44 ps, 5.0%; branch 3 at q = (1/11, 0, 0), ×6, 23 cm⁻¹, 3.7 km/s, 10 ps, 3.5%; branch 2 at q = (1/11, 0, 0), ×6, 15 cm⁻¹, 2.7 km/s, 18 ps, 3.3%; branch 2 at q = (1/11, 0, 1/3), ×6, 29 cm⁻¹, 3.0 km/s, 9.8 ps, 2.2%; branch 1 at q = (0, 1/11, 1/3), ×6, 22 cm⁻¹, 2.9 km/s, 10 ps, 2.2%; branch 1 at q = (1/11, 0, 1/3), ×6, 16 cm⁻¹, 2.2 km/s, 13 ps, 1.7%; branch 2 at q = (0, 1/11, 1/3), ×6, 27 cm⁻¹, 3.0 km/s, 7.5 ps, 1.7%; branch 3 at q = (0, 1/11, 1/3), ×6, 35 cm⁻¹, 3.8 km/s, 3.9 ps, 1.4%. The modes nearest Γ also stand for the longer waves that the mesh misses, so their shares, and those of the lowest frequencies, depend on the mesh. The four-phonon rates are sampled at random, so the lifetime and share of a mode that is scattered mostly that way can be far off.", "It would be 25% higher without four-phonon scattering, the same with one isotope of each element, and the same by relaxation times. Tunnelling between modes gives 33% of it, or 0.55 W/(m K), which is left out of the shares of the heat above. Our own correction for the longest sound waves, which phono3py's mesh samples poorly, gives 7% of the conductivity. In grains of 100 nm, whose walls scatter every phonon, it is 1.50 W/(m K), or 91% as much. That includes 0.55 W/(m K) of tunnelling, which was calculated again with the walls' scattering added to the modes' widths. Of the heat in those grains, tunnelling aside, half is carried below 52 cm⁻¹ and nine tenths below 190, and the lowest three branches carry 83%. With tunnelling, the conductivity within such a grain is 1.25 W/(m K) along a, 1.25 along b and 2.00 along c. Tunnelling isn't calculated again for the mean values without four-phonon scattering and with one isotope of each element, but is held at 0.55 W/(m K).", "By the fitted force constants, the lowest optical mode at Γ is 132 cm⁻¹, with 53% of its kinetic energy on F and 47% on Mn; and the lowest mode of the waves that double the cell, at q = (1/2, 0, 1/2), is 31 cm⁻¹, moving the atoms mostly perpendicular to c, with 49% of its kinetic energy on Mn, 41% on F and 10% on Mg. Under 40 cm⁻¹ the fit can be off by tens of cm⁻¹, and can hide a weak instability. A mode can be low because its atoms are heavy, so these shares needn't show which atom is held most loosely.", "At 600 K its phonons are strongly damped. Heat then also shifts their frequencies, which is left out, and can change the value by a third or more.", "A separate calculation of its harmonic spectrum, by frozen waves, found no imaginary mode at its own wavevectors.", "The remaining notes are on the crystal's structure and ground state.", "Another structure of this formula, one built by analogy with a form of ZnMn₂F₆, in space group P4_2/mnm, lies 93 meV per atom below the crystal.", "The magnetic order is undecided, since the lowest states are too close to rank with confidence.", "The gap depends on the order: in r²SCAN+U and on the same k-points, another state, with opposed spins and no net moment, has a gap that is 0.31 eV wider."]}, "run_times": {"this_property": ["Drawing of randomly displaced supercells: 1 s on 4 vCPUs (AMD EPYC).", "r²SCAN+U single point, 98 runs (spin-polarised): from 5 s (36 atoms, 2×2×2 k-mesh) to 31 s (45 atoms, 2×2×2 k-mesh) on 16 vCPUs, summing to 26 min.", "r²SCAN+U single point, 64 runs (spin-polarised): from 12 s (27 atoms, 6 k-points) to 46 s (45 atoms, 4 k-points) on 4 vCPUs (Intel Xeon), summing to 29 min.", "PBEsol+U single point, 2 runs (9 atoms, spin-polarised): 8 s (4×4×4 k-mesh) and 20 s (320 k-points) on 4 vCPUs (Intel Xeon).", "PBEsol+U relaxation (9 atoms, 4×4×4 k-mesh, spin-polarised, 6 steps): 11 s on 4 vCPUs (Intel Xeon).", "PBEsol+U single point with band energies (9 atoms, 320 k-points, bands at 89 k-points, spin-polarised): 8 s on 16 vCPUs (Intel Xeon).", "PBEsol+U single point with band energies (9 atoms, 320 k-points, bands at 22 k-points, spin-polarised): 16 s on 4 vCPUs (Intel Xeon).", "PBEsol+U DFPT permittivity and Born charges with their ground state (9 atoms, 4×4×4 k-mesh, further k-points of its own for the field's response, spin-polarised): 11 s on 16 vCPUs (AMD EPYC).", "phono3py and FourPhonon, phonon Boltzmann transport with three-phonon scattering and randomly sampled four-phonon processes, after a fit of force constants to given forces (9 atoms, 1,089 three-phonon q-points): 3.3 min on 16 vCPUs (AMD EPYC).", "Together these used 10 vCPU-hours."]}}